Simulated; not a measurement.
{"formula": "Li3MnTeO6", "space_group": "C2", "property": "band gap", "method": {"name": "HSE06, without phonons or spin–orbit coupling, but for the values that name the coupling", "program": "dft", "known_error": "In our tests on 44 magnetic insulators of 3d metals, HSE06 missed the measured gap, mostly an edge of absorption, by 0.7 eV on average, and was usually too wide."}, "notes": ["Whether the gap is direct is judged in the zone of the magnetic cell, which is twice as large as the crystal's primitive cell and folds its bands.", "Excitations within a partly filled d shell can absorb light far below this gap.", "That is with the moments along c, and is only an estimate, since a magnet's band edges may be other states in the two methods.", "The remaining notes are on the crystal's structure and ground state.", "r²SCAN+U can choose the wrong magnetic order, or give one to a crystal that really has none."], "values": {"band_gap_eV": 3.58, "gap_type": "indirect, but nearly direct", "least_direct_gap_eV": 3.6, "band_gap_with_spin_orbit_eV": 3.58, "sizes_of_the_largest_moments_within_atomic_spheres_μB": {"Mn": 3.32}}, "structure": {"cell": {"a": 5.421, "b": 8.6, "c": 5.264, "beta": 113.22}, "sites": [["Li", "2a", 0, 0, 0], ["Li", "2a", 0, 0.3803, 0], ["Li", "2b", 0, 0.8524, 0.5], ["Mn", "2b", 0, 0.5271, 0.5], ["Te", "2b", 0, 0.1833, 0.5], ["O", "4c", 0.2011, 0.3587, 0.7273], ["O", "4c", 0.2227, 0.0289, 0.736], ["O", "4c", 0.2335, 0.183, 0.2997]], "relaxed_in": "r²SCAN+U (U = 1.7 eV on Mn)", "starting_structure": "a calculated one from the Open Quantum Materials Database"}, "ground_state": {"method": "r²SCAN+U", "program": "dft", "energy_above_hull_meV_per_atom": 18, "band_gap_eV": 2.04, "band_gap_with_spin_orbit_eV": 2.04, "magnetic_order": "antiferromagnetic"}, "notes_on_the_results": {"notes": ["Spin–orbit coupling doesn't change the gap in r²SCAN+U on this structure, and so is taken not to change HSE06's."]}, "run_times": {"this_property": ["HSE06 single point with band energies (22 atoms, 32 k-points, bands at 3 k-points, spin-polarised): 32 s on 16 vCPUs (AMD EPYC)."]}}